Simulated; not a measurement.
{"formula": "Mn2Au", "space_group": "I4/mmm", "property": "surface energy and work function", "of": {"face": "(0 0 1)", "termination": "half a plane of Au, with Mn at 1.43 Å beneath it as cut"}, "method": {"name": "r²SCAN on a slab", "program": "dft", "known_error": "In our r²SCAN tests on four faces of Fe and Ni, work functions were 0.25 to 1.0 eV too low, and Fe's mean surface energy matched measurement; other magnets' are untested."}, "notes": ["The slab was started in the crystal's magnetic order, and no other was tried at the face.", "The surface stress is rough: in our test on one face of a metal, it went from 0.8 to 1.9 N/m with the mesh and the thickness.", "The moments are sizes, for each element's outermost atoms, however deep those lie. Each is within a sphere whose radius is about 0.4 of its atom's shortest bond, so a change in that bond at the face changes the value by that alone.", "The cut leaves half of one plane on each side, and a face that ends in a whole plane can have very different values.", "The cut breaks 45.3 Mn–Au (2.75 to 2.81 Å) and 9.1 Mn–Mn (2.86 Å) bonds per nm², for the two new faces together.", "The slab is bare and stoichiometric. A learned potential (PET-OMat) chose its cut and starting positions, from which r²SCAN relaxed it. A reconstruction may have been missed, and no other thickness was tried.", "The values leave out spin–orbit coupling.", "The remaining notes are on the crystal's structure and ground state.", "r²SCAN can give a metal moments that are too large, or that the real one lacks, and can choose the wrong order.", "r²SCAN's large moments on Mn made several metals' volumes over 5% too large in our tests."], "values": {"surface_energy_J_per_m2": 1.93, "work_function_eV": 4.22, "tensile_surface_stress_averaged_over_directions_N_per_m": 0.9, "outer_atoms_move_out_from_slab_middle_A": {"Au": -0.19}, "moment_within_spheres_of_topmost_atoms_μB": {"Mn": 4.18}, "their_moment_within_spheres_in_the_crystal_μB": {"Mn": 3.99}}, "structure": {"cell": {"a": 3.324, "c": 8.479}, "sites": [["Mn", "4e", 0, 0, 0.3316], ["Au", "2a", 0, 0, 0]], "relaxed_in": "r²SCAN", "starting_structure": "a measured one from the Crystallography Open Database", "slab": {"atoms": 24, "thickness_A": 17.0, "surface_cell": {"a": 3.32, "b": 6.65, "gamma": 90.0}}}, "ground_state": {"method": "r²SCAN", "program": "dft", "energy_above_hull_meV_per_atom": 0, "magnetic_order": "antiferromagnetic"}, "notes_on_the_results": {"notes": ["Another cut of this face gives 1.66 J/m²."]}, "run_times": {"this_property": ["The learned potential PET-OMat, first guess at the structure, which DFT may not use (3 atoms): 10 s on 4 vCPUs (AMD EPYC).", "The learned potential PET-OMat, screening and relaxations of candidate slabs, 3 runs (at most 96 atoms): from 31 s (1 face) to 1.9 min (12 faces) on 16 vCPUs (AMD EPYC), summing to 2.9 min.", "r²SCAN relaxation in a fixed cell, 4 runs (spin-polarised, cell with vacuum): from 18 s (12 atoms, 121 k-points, 5 steps) to 72 s (24 atoms, 66 k-points, 4 steps) on 16 vCPUs (AMD EPYC), summing to 3.0 min.", "r²SCAN single point, 5 runs (spin-polarised): from 20 s (12 atoms, 289 k-points, cell with vacuum) to 87 s (24 atoms, 153 k-points, cell with vacuum) on 16 vCPUs (AMD EPYC), summing to 4.9 min.", "r²SCAN single point, 3 runs (3 atoms, spin-polarised): from 67 s (4,032 k-points) to 94 s (6,069 k-points) on 4 vCPUs (AMD EPYC), summing to 4.0 min.", "Together these used 3.2 vCPU-hours.", "These runs were for 4 cuts of its faces together."]}}